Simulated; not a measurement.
{"molecule": "ZrH2Cl2", "what": "How dichlorodihydridozirconium ionises, takes up an electron and breaks into ions, in the gas", "formula": "H2Cl2Zr", "about": "Each species is calculated as one molecule in vacuum, in its lowest form found. Molecules are chosen to fill series, and some have never been made.", "series": ["The ions of MH2Cl2, in the gas", "The ions of ZrCl2X2, in the gas", "The ions of ZrHₙCl2, in the gas", "The ions of ZrH₄₋ₙClₙ, in the gas", "The ions of ZrH2Clₙ, in the gas", "Ions by the loss of H from MH2Cl2, in the gas", "Ions by the loss of X from ZrCl2X2, in the gas", "Ions by the loss of H from ZrH₄₋ₙClₙ, in the gas", "Ions by the loss of H from ZrH2Clₙ, in the gas", "Ions by the loss of Cl from MH2Cl2, in the gas", "Ions by the loss of Cl from ZrCl2X2, in the gas", "Ions by the loss of Cl from ZrHₙCl2, in the gas", "Ions by the loss of Cl from ZrH₄₋ₙClₙ, in the gas"], "method": {"program": "PySCF 2.15.1, with density fitting. Our own code converges most of its orbitals, by direct minimisation, moves the atoms, and does some of its sums in a faster order.", "structures": "Relaxed in ωB97X-D3(BJ) and def2-TZVP (def2-SVP on C and H past 12 atoms), with core potentials beyond Kr, and with diffuse s and p functions for an anion. Differences of its forces gave the harmonic vibrations. Hirshfeld's charges and spins rest on spherical, spin-restricted Hartree–Fock atoms in their ground configurations, with fractional fillings.", "search": "A neutral's shapes, conformers and spins were searched with the learned potential OrbMol-v2, and then with DFT. Each ion was relaxed in its likely spins, first in def2-SVP, from the neutral's structure, from forms that the potential proposed and, with up to 8 atoms, from stretched and bent ones. It's the lowest form that any start reached, even if its bonds changed. Other isomers weren't searched for, and may lie lower.", "energies": "Differences of single points on those structures, with all electrons and scalar relativity (X2C), in x2c-TZVPPall with diffuse s, p and d functions (on H, x2c-TZVPall with a diffuse s). Each electronic state is the lowest found in ωB97X-D3(BJ), and the other methods start from it. Open shells are unrestricted, and so is a singlet where that was found to lower it. The main method is ωB97M-V, whose VV10 term is added after convergence, and B2GP-PLYP is a double hybrid. Each species has the spin that is lowest in ωB97M-V, unless all three other functionals put another lower. PBE0, and r²SCAN more so, tend to spread a hole or an extra electron too widely, which makes such ions too stable. An anion counts only if it holds its electron, in ωB97M-V and at its own structure, since the energy of one that doesn't depends on the basis.", "CCSD(T)": "On BHandHLYP's determinant of the same state, in x2c-QZVPPall with diffuse s to f functions (on H, x2c-TZVPPall with diffuse s and p). The empty orbitals are cut to the natural ones with fillings over about 10⁻⁴, and MP2 adds the rest. The valence is correlated, with the outer core of groups 1 to 12 and the filled d shell of groups 13 and 14. It isn't extrapolated to a complete basis.", "shared_terms": "Every method's value includes the same spin–orbit shift, from two-component X2C with Boettger's screening, in a split-valence basis, with 30% exact and 70% non-collinear Slater exchange, whose spin part is scaled where a transition metal's spin would otherwise change. In tests that scaling itself lowered a state by up to 0.14 eV (2% of an ionisation energy), and which states had it isn't recorded. The shift can also miss much of a degenerate level's lowering, which matters most in small radicals of heavy metals. Adiabatic values and thresholds are for 0 K, with the same unscaled zero-point energies. Vertical ones have none. An affinity is positive where the anion lies below the neutral.", "neutrals_whose_search_was_refined_in_PBE0-D3(BJ)_in_dft": ["ZrHCl2"]}, "checks_against_measurements": ["On 24 measured vertical ionisation energies of transition metals' compounds (d⁰ and d¹⁰ halides and oxides, metallocenes and two carbonyls), ωB97M-V is off by a mean of 0.22 eV (2.3%), which passes the limit of 5% that was set beforehand, as do its trends. It had no case like this one, so this counts as unchecked.", "On 23 measured adiabatic ionisation energies of transition metals' compounds (small oxides, carbonyls, Cp compounds and three monofluorides), ωB97M-V is off by a mean of 0.22 eV (2.9%), which passes the limit of 5% that was set beforehand, as do its trends. It had no case like this one, so this counts as unchecked.", "On 36 measured adiabatic electron affinities of transition metals' compounds (mostly oxides and carbonyls, with only two halides), ωB97M-V is off by a mean of 0.20 eV (9.8%), which passes the limit of 12% that was set beforehand, as do its trends. It had no case like this one, so this counts as unchecked.", "On 14 measured vertical detachment energies (two thirds of them of metal halides' closed-shell anions), ωB97M-V is off by a mean of 0.13 eV (2.7%), but that is too few to judge. It gave no value for 1 more. Its mean signed error is -2.0%, and its largest is 0.22 eV. Its differences between related molecules are 17% off, and 5 of the 5 that are clearly not zero have the right sign. The other methods' mean errors are PBE0-D3(BJ) 11.1% on 14, r²SCAN-D4 15.0% on 14, B2GP-PLYP-D3(BJ) 5.4% on 14, CCSD(T) 1.2% on 14.", "On 16 measured thresholds of dissociative ionisation (of halomethanes, three hydrides and three carbonyls), ωB97M-V is off by a mean of 0.25 eV (2.1%), which passes the limit of 3% that was set beforehand, as do its trends. It had no case like this one, so this counts as unchecked.", "Vertical affinities and the other thresholds have no check of their own."], "check_of_the_search": "120 of these molecules, of up to 25 atoms, were drawn at random and calculated again from other starts, with twice the search. Of 63 main-group ones, 59 kept their ionisation energies and adiabatic affinity within 0.05 eV (about 0.5% of an ionisation energy), and in 1 a value changed by over 0.2 eV or only one search found the ion. Of 57 with a transition metal, 54 kept their ionisation energies and adiabatic affinity within 0.05 eV (about 0.5% of an ionisation energy), and in none a value changed by over 0.2 eV or only one search found the ion.", "check_in_a_second_code": "Psi4 1.11 repeated ωB97M-V's single points for 56 small molecules drawn at random, from its own first guess and with no search for the electronic state. Of 99 adiabatic ionisation energies and affinities, 88 agree within 0.02 eV (about 0.2% of an ionisation energy, or 1% of an affinity), and 9 differ by over 0.1 eV. In 8 of those Psi4's total energies are the higher, as they would be if it stopped in a higher state. The median difference is 0.3 meV. ", "doubts": ["Some of these results are doubtful; see the notes after them."], "ionisation": {"vertical_ionisation_energy": {"eV": {"ωB97M-V": 11.26, "PBE0-D3(BJ)": 10.92, "r²SCAN-D4": 10.72, "B2GP-PLYP-D3(BJ)": 11.1, "CCSD(T)": 11.19}, "agreement": "They agree on its sign, and span 0.54 eV (5% of ωB97M-V's).", "of_which_eV": {"spin–orbit": 0.0}}, "adiabatic_ionisation_energy": {"the_ion_is": "rearranged", "eV": {"ωB97M-V": 8.42, "PBE0-D3(BJ)": 8.31, "r²SCAN-D4": 8.3, "B2GP-PLYP-D3(BJ)": 8.38, "CCSD(T)": 8.48}, "agreement": "They agree on its sign, and span 0.18 eV (2% of ωB97M-V's).", "of_which_eV": {"zero-point": 0.07, "spin–orbit": 0.0}}, "the_ion's_relaxation_from_the_neutral's_structure_in_ωB97M-V_eV": -2.92, "the_orbital_that_is_emptied_in_ωB97M-V": {"percent_on": {"H 1s": 61, "Zr 4d": 29, "Cl 3p": 6}, "rms_radius_Å": 1.7, "without_that_electron_it_is_a": "doublet"}, "notes": ["ZrH2Cl2⁺ has 1 new H–H contact at a bonding distance (0.78 Å).", "A spectrum is unlikely to show the adiabatic value, since that form is so unlike the neutral, and a barrier may lie between them.", "In the search's def2-SVP, the lowest form with the neutral's bonds is a doublet 2.1 eV higher, which may not be a minimum."]}, "attachment": {"vertical_electron_affinity": {"eV": {"ωB97M-V": 1.1, "PBE0-D3(BJ)": 1.08, "r²SCAN-D4": 1.04, "B2GP-PLYP-D3(BJ)": 0.98, "CCSD(T)": 1.04}, "agreement": "They agree on its sign, and span 0.12 eV (11% of ωB97M-V's).", "of_which_eV": {"spin–orbit": 0.0}}, "adiabatic_electron_affinity": {"eV": {"ωB97M-V": 1.45, "PBE0-D3(BJ)": 1.39, "r²SCAN-D4": 1.37, "B2GP-PLYP-D3(BJ)": 1.32, "CCSD(T)": 1.38}, "agreement": "They agree on its sign, and span 0.13 eV (9% of ωB97M-V's).", "of_which_eV": {"zero-point": 0.06, "spin–orbit": 0.0}}, "anion's_vertical_detachment_energy": {"eV": {"ωB97M-V": 1.71, "PBE0-D3(BJ)": 1.66, "r²SCAN-D4": 1.61, "B2GP-PLYP-D3(BJ)": 1.58, "CCSD(T)": 1.62}, "agreement": "They agree on its sign, and span 0.13 eV (8% of ωB97M-V's).", "of_which_eV": {"spin–orbit": 0.0}}, "the_ion's_relaxation_from_the_neutral's_structure_in_ωB97M-V_eV": -0.29, "the_extra_electron's_orbital_in_the_relaxed_anion_in_ωB97M-V": {"percent_on": {"Zr 4d": 88, "Cl 3p": 4, "beyond the free atoms' filled and partly filled shells": 5}, "rms_radius_Å": 1.5, "without_that_electron_it_is_a": "singlet"}}, "breaking": {"a_threshold_is": "The least energy that an electron has to bring, for two parts at rest in their lowest forms. An ion can appear later than that, since no barrier or rate of breaking is calculated, and attachment happens only at the molecule's resonances, which aren't calculated either. A negative threshold means that the step gives out energy. To break a bond into neutrals or an ion pair, an electron usually has to excite the molecule first, which can take several eV more than the energy given. Only the breaks that are listed were calculated, and another, such as one within a ligand or the loss of H2 or HX, may need less.", "breaks": [{"parts": [{"species": "ZrHCl2", "name": "dichlorohydridozirconium", "spins": {"ZrHCl2": "doublet", "ZrHCl2⁺": "singlet", "ZrHCl2⁻": "triplet"}, "in_ωB97M-V_eV": {"adiabatic ionisation energy": 7.66, "adiabatic electron affinity": 1.3}}, {"species": "H", "name": "hydrogen atom", "spins": {"H": "doublet", "H⁺": "singlet", "H⁻": "singlet"}, "in_ωB97M-V_eV": {"adiabatic ionisation energy": 13.45, "adiabatic electron affinity": 0.76}}], "thresholds": [{"bond dissociation energy at 0 K": "ZrH2Cl2 → ZrHCl2 + H", "eV": {"ωB97M-V": 2.99, "PBE0-D3(BJ)": 2.87, "r²SCAN-D4": 2.93, "B2GP-PLYP-D3(BJ)": 2.92, "CCSD(T)": 3.0}, "agreement": "They agree on its sign, and span 0.13 eV (4% of ωB97M-V's).", "of_which_eV": {"zero-point": -0.19, "spin–orbit": 0.0}}, {"dissociative ionisation": "e⁻ + ZrH2Cl2 → ZrHCl2⁺ + H + 2 e⁻", "eV": {"ωB97M-V": 10.65, "PBE0-D3(BJ)": 10.48, "r²SCAN-D4": 10.51, "B2GP-PLYP-D3(BJ)": 10.55, "CCSD(T)": 10.66}, "agreement": "They agree on its sign, and span 0.18 eV (2% of ωB97M-V's).", "of_which_eV": {"zero-point": -0.15, "spin–orbit": 0.0}, "dissociation_energy_of_ZrH2Cl2⁺_into_these_in_ωB97M-V_eV": 2.24}, {"dissociative ionisation": "e⁻ + ZrH2Cl2 → ZrHCl2 + H⁺ + 2 e⁻", "eV": {"ωB97M-V": 16.44, "PBE0-D3(BJ)": 16.51, "r²SCAN-D4": 16.53, "B2GP-PLYP-D3(BJ)": 16.5, "CCSD(T)": 16.6}, "agreement": "They agree on its sign, and span 0.16 eV (1% of ωB97M-V's).", "of_which_eV": {"zero-point": -0.19, "spin–orbit": 0.0}, "dissociation_energy_of_ZrH2Cl2⁺_into_these_in_ωB97M-V_eV": 8.02}, {"dissociative attachment": "e⁻ + ZrH2Cl2 → ZrHCl2⁻ + H", "eV": {"ωB97M-V": 1.69, "PBE0-D3(BJ)": 1.54, "r²SCAN-D4": 1.59, "B2GP-PLYP-D3(BJ)": 1.7, "CCSD(T)": 1.73}, "agreement": "They agree on its sign, and span 0.19 eV (11% of ωB97M-V's).", "of_which_eV": {"zero-point": -0.24, "spin–orbit": 0.0}, "dissociation_energy_of_ZrH2Cl2⁻_into_these_in_ωB97M-V_eV": 3.13}, {"dissociative attachment": "e⁻ + ZrH2Cl2 → ZrHCl2 + H⁻", "eV": {"ωB97M-V": 2.22, "PBE0-D3(BJ)": 2.29, "r²SCAN-D4": 2.25, "B2GP-PLYP-D3(BJ)": 2.41, "CCSD(T)": 2.28}, "agreement": "They agree on its sign, and span 0.19 eV (9% of ωB97M-V's).", "of_which_eV": {"zero-point": -0.19, "spin–orbit": 0.0}, "dissociation_energy_of_ZrH2Cl2⁻_into_these_in_ωB97M-V_eV": 3.67}, {"ion pair": "e⁻ + ZrH2Cl2 → ZrHCl2⁺ + H⁻ + e⁻", "eV": {"ωB97M-V": 9.89, "PBE0-D3(BJ)": 9.9, "r²SCAN-D4": 9.83, "B2GP-PLYP-D3(BJ)": 10.04, "CCSD(T)": 9.93}, "agreement": "They agree on its sign, and span 0.21 eV (2% of ωB97M-V's).", "of_which_eV": {"zero-point": -0.15, "spin–orbit": 0.0}}]}, {"parts": [{"species": "ZrH2Cl", "name": "chlorodihydridozirconium", "spins": {"ZrH2Cl": "doublet", "ZrH2Cl⁺": "singlet", "ZrH2Cl⁻": "triplet"}, "in_ωB97M-V_eV": {"adiabatic ionisation energy": 7.49, "adiabatic electron affinity": 1.06}}, {"species": "Cl", "name": "chlorine atom", "spins": {"Cl": "doublet", "Cl⁺": "triplet", "Cl⁻": "singlet"}, "in_ωB97M-V_eV": {"adiabatic ionisation energy": 12.99, "adiabatic electron affinity": 3.59}}], "thresholds": [{"bond dissociation energy at 0 K": "ZrH2Cl2 → ZrH2Cl + Cl", "eV": {"ωB97M-V": 5.19, "PBE0-D3(BJ)": 5.17, "r²SCAN-D4": 5.25, "B2GP-PLYP-D3(BJ)": 5.24, "CCSD(T)": 5.22}, "agreement": "They agree on its sign, and span 0.08 eV (2% of ωB97M-V's).", "of_which_eV": {"zero-point": -0.1, "spin–orbit": -0.04}}, {"dissociative ionisation": "e⁻ + ZrH2Cl2 → ZrH2Cl⁺ + Cl + 2 e⁻", "eV": {"ωB97M-V": 12.69, "PBE0-D3(BJ)": 12.65, "r²SCAN-D4": 12.73, "B2GP-PLYP-D3(BJ)": 12.73, "CCSD(T)": 12.71}, "agreement": "They agree on its sign, and span 0.08 eV (1% of ωB97M-V's).", "of_which_eV": {"zero-point": -0.04, "spin–orbit": -0.04}, "dissociation_energy_of_ZrH2Cl2⁺_into_these_in_ωB97M-V_eV": 4.27}, {"dissociative ionisation": "e⁻ + ZrH2Cl2 → ZrH2Cl + Cl⁺ + 2 e⁻", "eV": {"ωB97M-V": 18.18, "PBE0-D3(BJ)": 18.14, "r²SCAN-D4": 18.27, "B2GP-PLYP-D3(BJ)": 18.12, "CCSD(T)": 18.12}, "agreement": "They agree on its sign, and span 0.15 eV (1% of ωB97M-V's).", "of_which_eV": {"zero-point": -0.1, "spin–orbit": -0.01}, "dissociation_energy_of_ZrH2Cl2⁺_into_these_in_ωB97M-V_eV": 9.76}, {"dissociative attachment": "e⁻ + ZrH2Cl2 → ZrH2Cl⁻ + Cl", "eV": {"ωB97M-V": 4.13, "PBE0-D3(BJ)": 4.06, "r²SCAN-D4": 4.1, "B2GP-PLYP-D3(BJ)": 4.26, "CCSD(T)": 4.19}, "agreement": "They agree on its sign, and span 0.20 eV (5% of ωB97M-V's).", "of_which_eV": {"zero-point": -0.15, "spin–orbit": -0.04}, "dissociation_energy_of_ZrH2Cl2⁻_into_these_in_ωB97M-V_eV": 5.58}, {"dissociative attachment": "e⁻ + ZrH2Cl2 → ZrH2Cl + Cl⁻", "eV": {"ωB97M-V": 1.61, "PBE0-D3(BJ)": 1.65, "r²SCAN-D4": 1.67, "B2GP-PLYP-D3(BJ)": 1.73, "CCSD(T)": 1.7}, "agreement": "They agree on its sign, and span 0.12 eV (7% of ωB97M-V's).", "of_which_eV": {"zero-point": -0.1, "spin–orbit": 0.0}, "dissociation_energy_of_ZrH2Cl2⁻_into_these_in_ωB97M-V_eV": 3.05}, {"ion pair": "e⁻ + ZrH2Cl2 → ZrH2Cl⁺ + Cl⁻ + e⁻", "eV": {"ωB97M-V": 9.1, "PBE0-D3(BJ)": 9.13, "r²SCAN-D4": 9.16, "B2GP-PLYP-D3(BJ)": 9.22, "CCSD(T)": 9.19}, "agreement": "They agree on its sign, and span 0.12 eV (1% of ωB97M-V's).", "of_which_eV": {"zero-point": -0.04, "spin–orbit": 0.0}}]}], "notes": ["In ωB97M-V the lowest dissociative ionisation here is e⁻ + ZrH2Cl2 → ZrHCl2⁺ + H + 2 e⁻, at 10.65 eV. It's the lowest in the other methods too.", "In ωB97M-V the lowest dissociative attachment here is e⁻ + ZrH2Cl2 → ZrH2Cl + Cl⁻, at 1.61 eV. Another is lower in PBE0-D3(BJ), r²SCAN-D4 and B2GP-PLYP-D3(BJ)."]}, "structures": [{"species": "ZrH2Cl2", "spin": "singlet", "starts_relaxed": {"by the learned potential": 16, "by DFT": 5}, "in_ωB97X-D3(BJ)": {"parts": [{"part": "Zr", "count": 1, "Hirshfeld_charge_e": 0.66}, {"part": "H", "count": 2, "distances_Å": {"Zr–H": 1.833}, "Hirshfeld_charge_e": -0.17}, {"part": "Cl", "count": 2, "distances_Å": {"Zr–Cl": 2.316}, "Hirshfeld_charge_e": -0.17}], "angles_degrees": {"Cl–Zr–Cl": [116], "Cl–Zr–H": [108], "H–Zr–H": [109]}, "zero_point_energy_eV": 0.39, "harmonic_wavenumbers_cm⁻¹": "96 260 391 406 480 556 582 1744 1778", "atoms_Å": "Zr 0.000 0.000 0.000; H -0.139 1.362 -1.219; H -1.026 0.401 1.465; Cl 2.210 -0.129 0.681; Cl -0.870 -1.918 -0.963"}}, {"species": "ZrH2Cl2⁺", "spin": "doublet", "⟨S²⟩_in_ωB97M-V": 0.75, "starts_relaxed": {"by the learned potential": 22, "by DFT": 10}, "in_ωB97X-D3(BJ)": {"parts": [{"part": "Zr", "count": 1, "Hirshfeld_charge_e": 0.94, "Hirshfeld_spin": 0.89}, {"part": "H", "count": 1, "distances_Å": {"Zr–H": 2.175}, "Hirshfeld_charge_e": 0.09, "Hirshfeld_spin": 0.04}, {"part": "H", "count": 1, "distances_Å": {"Zr–H": 2.147}, "Hirshfeld_charge_e": 0.1, "Hirshfeld_spin": 0.04}, {"part": "Cl", "count": 2, "distances_Å": {"Zr–Cl": 2.268}, "Hirshfeld_charge_e": -0.06, "Hirshfeld_spin": 0.02}], "angles_degrees": {"Cl–Zr–Cl": [121], "Cl–Zr–H": [101, 110], "H–Zr–H": [21]}, "zero_point_energy_eV": 0.465, "harmonic_wavenumbers_cm⁻¹": "82 105 184 448 475 528 708 1120 3851", "atoms_Å": "Zr 0.000 0.000 0.000; H 0.436 1.147 1.795; H 0.507 1.683 1.233; Cl 1.869 -0.193 -1.271; Cl -1.963 0.698 -0.896"}}, {"species": "ZrH2Cl2⁻", "spin": "doublet", "⟨S²⟩_in_ωB97M-V": 0.75, "starts_relaxed": {"by the learned potential": 22, "by DFT": 9}, "in_ωB97X-D3(BJ)": {"parts": [{"part": "Zr", "count": 1, "Hirshfeld_charge_e": 0.2, "Hirshfeld_spin": 0.9}, {"part": "H", "count": 2, "distances_Å": {"Zr–H": 1.898}, "Hirshfeld_charge_e": -0.25, "Hirshfeld_spin": 0.02}, {"part": "Cl", "count": 2, "distances_Å": {"Zr–Cl": 2.436}, "Hirshfeld_charge_e": -0.35, "Hirshfeld_spin": 0.03}], "angles_degrees": {"Cl–Zr–Cl": [131], "Cl–Zr–H": [103], "H–Zr–H": [115]}, "zero_point_energy_eV": 0.327, "harmonic_wavenumbers_cm⁻¹": "68 206 308 334 422 432 469 1498 1544", "atoms_Å": "Zr 0.000 0.000 0.000; H -0.097 1.354 -1.327; H -1.015 0.344 1.568; Cl 2.299 0.177 0.788; Cl -1.188 -1.859 -1.036"}}], "notes_on_the_results": {"doubts": ["The singlet of ZrHCl2⁻ lies too close to its triplet to be sure of its spin.", "ZrH2Cl keeps 1 imaginary mode, of up to 67i cm⁻¹, which pushing the atoms that way didn't remove.", "The singlet of ZrH2Cl⁻ lies too close to its triplet to be sure of its spin."]}, "run_times": ["search over shapes, conformers and spins, with the learned potential OrbMol-v2, 2 runs (4 to 5 atoms): 11 to 14 s each on 4 vCPUs (AMD EPYC).", "ωB97X-D3(BJ) relaxations of a neutral species, with its vibrations, and its single points in four functionals and with spin–orbit coupling, and its ions at that structure, its Hartree–Fock orbitals and its dipole in small fields, in PySCF, 5 runs (1 to 5 atoms): 6 to 292 s each on 4 vCPUs (AMD EPYC).", "CCSD(T) in a quadruple-zeta basis, in PySCF, 15 runs (4 to 5 atoms): 32 to 681 s each on 8 vCPUs (AMD EPYC).", "search over the ions' shapes, conformers and spins, with the learned potential OrbMol-v2, 3 runs (4 to 5 atoms): 19 to 28 s each on 4 vCPUs (AMD EPYC, Intel Xeon).", "ωB97X-D3(BJ) relaxations of a cation, with its vibrations, and its single points in four functionals and with spin–orbit coupling, in PySCF, 5 runs (1 to 5 atoms): 4 to 495 s each on 4 vCPUs (AMD EPYC, Intel Xeon).", "ωB97X-D3(BJ) relaxations of an anion, with its vibrations, and its single points in four functionals and with spin–orbit coupling, in PySCF, 5 runs (1 to 5 atoms): 4 to 433 s each on 4 vCPUs (AMD EPYC, Intel Xeon).", "CCSD(T) in a quadruple-zeta basis, in PySCF, 6 runs (1 atoms): 4 to 10 s each on 4 vCPUs (AMD EPYC)."]}